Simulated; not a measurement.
{"formula": "Na2PaSnSe4", "space_group": "P2/m", "property": "Bader charges", "method": {"name": "r²SCAN+rVV10, with Bader's analysis of the density", "program": "our DFT code", "known_error": "In our tests on over 100 crystals, our DFT code's and VASP's mean charges of an element differed by 0.01 e in the median, and by about 0.3 e at most, in perchlorates, where our DFT code's match a calculation with all the electrons."}, "notes": ["Sites are numbered by element in the order of the structure's list, and are given only where an element's atoms differ by 0.05 e or more.", "A Bader charge is not an oxidation state: in a salt it's usually smaller, and in an alloy it also counts how the atoms share the space.", "Our own script averages the atoms' charges, and gives any maximum of the density on a bond between two like atoms of a non-metal or metalloid to those atoms.", "The values leave out spin–orbit coupling.", "The remaining notes are on the crystal's structure and ground state.", "Few compounds of Pa have been made, so a missing competing phase is likelier than usual.", "A partly filled 5f shell has several states in r²SCAN, and a calculation can end in one that is up to 0.1 eV per atom above the lowest, with another gap and another ranking of the magnetic orders.", "r²SCAN puts the filled 5f levels of protactinium too high and the empty ones too low, so the real gap may be much wider than r²SCAN's.", "r²SCAN+rVV10 can choose the wrong magnetic order, or give one to a crystal that really has none."], "caution": "The crystal's structure or ground state is in some doubt; see the notes after the results.", "values": {"mean_charges_e": {"Na": 0.86, "Pa": 2.06, "Sn": 0.97, "Se": -1.19}, "charges_of_unlike_sites_e": {"Se1": -1.22, "Se2": -1.15}, "mean_basin_volumes_Å3": {"Na": 9.8, "Pa": 21.6, "Sn": 23.1, "Se": 36.7}}, "structure": {"cell": {"a": 7.175, "b": 4.168, "c": 7.461, "beta": 108.97}, "sites": [["Na", "1a", 0, 0, 0], ["Na", "1f", 0, 0.5, 0.5], ["Pa", "1e", 0.5, 0.5, 0], ["Sn", "1g", 0.5, 0, 0.5], ["Se", "2m", 0.2635, 0, 0.7607], ["Se", "2n", 0.2647, 0.5, 0.2382]], "relaxed_in": "r²SCAN+rVV10", "starting_structure": "a calculated one from the Alexandria database"}, "ground_state": {"method": "r²SCAN+rVV10", "program": "our DFT code", "energy_above_hull_meV_per_atom": 43, "magnetic_order": "ferromagnetic"}, "notes_on_the_results": {"notes": ["The remaining notes are on the crystal's structure and ground state.", "The ground state's moments on protactinium are the spins alone, without the orbital moments that spin–orbit coupling brings. The real moments on protactinium, and their order, may be quite different, or they may vanish."]}, "run_times": {"this_property": ["Our DFT code, r²SCAN+rVV10 single point with Bader charges (8 atoms, 480 k-points, spin-polarised): 5.4 min on 16 vCPUs (Intel Xeon)."]}}